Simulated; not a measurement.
{"formula": "Ti4GaAl", "space_group": "C2/m", "property": "electric field gradients and quadrupole couplings", "method": {"name": "r²SCAN", "program": "dft", "known_error": "In our tests on 74 crystals, 83 quadrupole couplings of various elements lay typically 10% from the measured ones, and within 25% four times in five, though small ones can be far off."}, "notes": ["The gradients are for atoms at rest. Vzz is the tensor's principal value of largest size. A coupling is the size of eQVzz/h, for the isotope's tabulated quadrupole moment Q (Stone, IAEA, INDC(NDS)-0833, 2021). A site's number counts its element's sites in the structure's order."], "caution": "Some of these results are doubtful; see the notes after them.", "structure": {"cell": {"a": 9.367, "b": 3.701, "c": 5.933, "beta": 108.45}, "sites": [["Ti", "4i", 0.3359, 0, 0.1666], ["Ti", "4i", 0.3361, 0, 0.6692], ["Ga", "2a", 0, 0, 0], ["Al", "2c", 0, 0, 0.5]], "relaxed_in": "r²SCAN", "starting_structure": "a calculated one from the Alexandria database"}, "values": {"sites": {"Ti1": {"Vzz_1e21_V_per_m2": -2.13, "asymmetry": 0.08, "isotope": "49Ti", "quadrupole_coupling_size_MHz": 12.7, "highest_NQR_line_MHz": 2.73}, "Ti2": {"Vzz_1e21_V_per_m2": -1.93, "asymmetry": 0.47, "isotope": "49Ti", "quadrupole_coupling_size_MHz": 11.5, "highest_NQR_line_MHz": 2.42}, "Ga": {"Vzz_1e21_V_per_m2": 6.6, "asymmetry": 0.43, "isotope": "69Ga", "quadrupole_coupling_size_MHz": 27.3, "highest_NQR_line_MHz": 14.1}, "Al": {"Vzz_1e21_V_per_m2": 2.64, "asymmetry": 0.18, "Vzz_axis": "along c (towards a neighbouring Ga)", "isotope": "27Al", "quadrupole_coupling_size_MHz": 9.36, "highest_NQR_line_MHz": 2.79}}}, "ground_state": {"method": "r²SCAN", "program": "dft", "energy_above_hull_meV_per_atom": 59, "magnetic_order": "none"}, "notes_on_the_results": {"notes": ["By Löwdin's projections, Al's p orbital along the axis of Vzz holds 0.73 electrons, and the two across it 0.94 each on average. These counts move charge from anions to cations, so they compare only between sites with like neighbours, and to about 0.03 electron. In our tests such counts followed large changes of a gradient, but not always those of about 10%.", "At Ti1, Ti2 and Ga, a coarser mesh of k-points may change the gradient by up to a quarter, or by 0.04 × 10²¹ V/m² where it is small."]}, "run_times": {"this_property": ["r²SCAN single point with electric field gradients, 2 runs (6 atoms): 12 s (1,944 k-points) and 26 s (4,500 k-points) on 16 vCPUs (AMD EPYC).", "r²SCAN single point (6 atoms, 972 k-points): 32 s on 4 vCPUs (AMD EPYC).", "Together these used 12 vCPU-minutes."]}}